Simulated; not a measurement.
{"formula": "C28H34N8O4Se2", "space_group": "P-1", "property": "spin–orbit splittings at the band edges", "method": {"name": "r²SCAN with spin–orbit coupling", "program": "dft", "known_error": "In our tests on 11 semiconductors with no atom heavier than tellurium, r²SCAN's split-off energies were typically 5% under the measured ones (in Carrier and Wei, arXiv:cond-mat/0403409), while its gaps are usually too narrow, and its spin splittings have had only one test against measurement (Sakano et al., arXiv:1205.3005)."}, "notes": ["The bands, and so the gap, were made self-consistent with spin–orbit coupling, with no atom moved.", "The crystal has an inversion, which with time reversal keeps every level twofold, so no band's spins are split.", "Coordinates of k are in the reciprocal axes of the conventional cell.", "The remaining notes are on the crystal's structure and ground state.", "In a crystal of molecules, the gap in r²SCAN+rVV10 was typically 35 to 45% narrower than by G₀W₀ in our tests."], "values": {"r²SCAN_gap_without_the_coupling_eV": 2.46, "r²SCAN_gap_with_the_coupling_eV": 2.45, "valence_top_at": "zone-boundary point k = (0.5, 0, 0.5)", "conduction_bottom_at": "zone-boundary point k = (0, 0.5, 0)", "valence_spin_splitting_meV": 0, "valence_spin_splitting_coefficient_α_eV_Å": 0, "conduction_spin_splitting_meV": 0, "conduction_spin_splitting_coefficient_α_eV_Å": 0}, "structure": {"cell": {"a": 4.913, "b": 12.224, "c": 11.55, "alpha": 84.8, "beta": 77.91, "gamma": 85.82}, "sites": [["C", "2i", 0.0227, 0.1762, 0.1299], ["C", "2i", 0.0505, 0.7791, 0.9877], ["C", "2i", 0.1011, 0.3232, 0.9586], ["C", "2i", 0.1282, 0.9228, 0.8128], ["C", "2i", 0.1981, 0.6511, 0.3866], ["C", "2i", 0.2071, 0.0447, 0.6456], ["C", "2i", 0.272, 0.6218, 0.4992], ["C", "2i", 0.2975, 0.9754, 0.8668], ["C", "2i", 0.3926, 0.5696, 0.7387], ["C", "2i", 0.4506, 0.6833, 0.5385], ["C", "2i", 0.4354, 0.0693, 0.8103], ["C", "2i", 0.4586, 0.3412, 0.346], ["C", "2i", 0.4806, 0.4509, 0.1516], ["C", "2i", 0.5033, 0.7996, 0.3695], ["H", "2i", -0.0032, 0.1569, 0.9499], ["H", "2i", 0.0165, 0.7609, 0.8057], ["H", "2i", 0.0466, 0.3903, 0.0173], ["H", "2i", 0.0499, 0.3519, 0.8729], ["H", "2i", 0.1826, 0.5498, 0.551], ["H", "2i", 0.2471, 0.1542, 0.1179], ["H", "2i", 0.1699, 0.5933, 0.7635], ["H", "2i", 0.276, 0.7614, 0.9752], ["H", "2i", 0.2337, 0.3629, 0.3666], ["H", "2i", 0.2667, 0.4856, 0.1753], ["H", "2i", 0.3, 0.771, 0.2413], ["H", "2i", 0.3268, 0.3065, 0.9443], ["H", "2i", 0.3322, 0.949, 0.9549], ["H", "2i", 0.4035, 0.4935, 0.6946], ["H", "2i", 0.4021, 0.4919, 0.9145], ["H", "2i", 0.476, 0.3745, 0.1101], ["H", "2i", 0.4774, 0.2636, 0.3029], ["O", "2i", 0.0336, 0.6058, 0.3422], ["O", "2i", 0.4068, 0.881, 0.145], ["N", "2i", 0.0882, 0.958, 0.7021], ["N", "2i", 0.3354, 0.7418, 0.3233], ["N", "2i", 0.3774, 0.106, 0.6956], ["N", "2i", 0.4366, 0.2261, 0.5273], ["Se", "2i", 0.1385, 0.0822, 0.4896]], "relaxed_in": "r²SCAN+rVV10", "starting_structure": "a measured one from the Crystallography Open Database"}, "ground_state": {"method": "r²SCAN+rVV10", "program": "dft", "energy_above_hull_meV_per_atom": 168, "magnetic_order": "none"}, "notes_on_the_results": {"notes": ["Without the coupling, neither edge is a threefold level that lies clear of the other bands, so no split-off energy is given."]}, "run_times": {"this_property": ["r²SCAN single point, 2 runs (76 atoms): 19 s (16 k-points) and 45 s (72 k-points) on 16 vCPUs (Intel Xeon).", "r²SCAN single point with band energies, 2 runs (76 atoms, 16 k-points): 37 s (bands at 37 k-points) and 87 s (bands at 80 k-points) on 16 vCPUs (Intel Xeon).", "r²SCAN+SOC single point with band energies (76 atoms, 16 k-points, with a search for the band edges over many further k-points): 49 s on 16 vCPUs (Intel Xeon).", "Together these used 63 vCPU-minutes."]}}